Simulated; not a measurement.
{"formula": "Th2Al7", "space_group": "Pbam", "property": "orbital make-up of the electronic states", "method": {"name": "r²SCAN, with Löwdin's projections of the states", "program": "our DFT code", "known_error": "In our tests on 61 crystals, our DFT code and VASP agreed within 0.05 eV on a centre and 1 point on a share nine times in ten, but another choice of orbitals often changes a share by 10 to 60% of itself, and typically moves a centre by 0.1 eV, or by 0.3 for an early metal's d and 0.7 for a metal's p."}, "notes": ["Our DFT code projects the states on free atoms' orbitals, made orthogonal by Löwdin's method, and our own script averages over energy, so counts and shares are approximate.", "A shell's centre is the mean energy of the middle 80% of its filled states, over all its element's atoms, and its marks are the means around their 10% and 90% points. Its count includes its share of the bonds, so a formally empty shell has one too.", "Energies are from the Fermi level, and states are counted down to −12 eV, or −17 for Th 6d and Al 3p. A shell may have gaps between its marks, so its centre is a mean and needn't be a level. Weight in a distant band can pull a mark far out, and the centre too.", "Densities of states are of both spins, and are converged to about 5%, except beside narrow peaks and in dips. Those at the Fermi level are averaged over about 0.1 eV, so beside a steep edge they take in its tail.", "The rest of the states lies in shells that aren't named, such as most elements' outer s, or in no orbital, as between the atoms. Most metals' empty p shells aren't projected on, so their neighbours' counts and shares take in part of that weight.", "The d shell of Th is wide enough to take in part of the neighbours' states, so its weight in the filled states and at the Fermi level can be too high.", "The f shell of Th is empty in the free atom, so its count is mixed in from other states, and its weight in the filled states and at the Fermi level depends much on the projection.", "These states are calculated without spin–orbit coupling, which would split Th 5f and Th 6d."], "structure": {"cell": {"a": 5.863, "b": 11.468, "c": 5.534}, "sites": [["Th", "4g", 0.1446, 0.147, 0], ["Al", "2b", 0, 0, 0.5], ["Al", "4h", 0.0941, 0.7499, 0.5], ["Al", "8i", 0.1481, 0.4087, 0.2388]], "relaxed_in": "r²SCAN", "starting_structure": "a calculated one from the Materials Project"}, "values": {"filled_shells": {"Th 6d": {"electrons_per_atom": 3.1, "centre_eV": -2.4, "lower_mark_eV": -5.9, "upper_mark_eV": -0.6}, "Th 5f": {"electrons_per_atom": 0.5, "centre_eV": -1.44, "lower_mark_eV": -4.1, "upper_mark_eV": -0.2}, "Al 3p": {"electrons_per_atom": 2.0, "centre_eV": -3.24, "lower_mark_eV": -7.3, "upper_mark_eV": -0.8}}, "states_at_the_fermi_level_per_eV_per_atom": 0.38, "mean_states_per_eV_per_atom_in_ranges_from_the_fermi_level": {"−1.5 to 0 eV": 0.52, "−0.3 to 0 eV": 0.32, "0 to 0.3 eV": 0.44, "0 to 1.5 eV": 0.69}, "shares_at_the_fermi_level_percent": {"Al 3p": 39, "Th 6d": 27, "Th 5f": 16, "the rest": 18}, "states_at_the_fermi_level_per_eV_per_atom_of_its_element": {"Th 6d": 0.47, "Th 5f": 0.28, "Al 3p": 0.19}}, "ground_state": {"method": "r²SCAN", "program": "our DFT code", "energy_above_hull_meV_per_atom": 20, "magnetic_order": "none"}, "notes_on_the_results": {"notes": ["Within 1.5 eV of the Fermi level the density of states, per eV and atom and averaged over about 0.1 eV, is highest (0.95) at +1.45 eV. Within 1.5 eV of the Fermi level it is lowest (0.27) at −0.25 eV."]}, "run_times": {"this_property": ["Our DFT code, r²SCAN single point with density of states (18 atoms, 126 k-points, 792-point k-mesh for the density of states): 45 s on 16 vCPUs (AMD EPYC)."]}}